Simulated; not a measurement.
{"formula": "KEuSiS4", "space_group": "P2_1/m", "property": "relaxed structure and formation energy", "method": {"name": "r²SCAN", "program": "dft", "known_error": "On compounds other than oxides and halides in our tests, it missed measured formation enthalpies by 0.06 eV per atom and volumes by 1.6% on average. Its competing phases and elements may have used any of our builds. Put on one zero, their energies agreed within 0.13 meV per atom in nine of ten, but about one magnetic run in fifty ended in another state."}, "notes": ["The hull is built from a list of measured and predicted phases of these elements, in the same method. Most of those were relaxed by a learned potential and then loosely by DFT, which in a few left the potential's cell as it was.", "The states at the Fermi level are averaged over about 0.1 eV.", "A label such as S1 counts that element's sites, in the structure's order.", "r²SCAN can make the volume of a compound of divalent Eu 5% too small. It also binds trivalent Eu too weakly, by about 0.6 eV for each Eu atom beyond its usual error, in our test against measurement.", "r²SCAN can choose the wrong magnetic order in a metal."], "caution": "Some of these results are doubtful; see the notes after them.", "values": {"formation_energy_eV_per_atom": -1.473, "energy_above_hull_meV_per_atom": 11, "cohesive_energy_eV_per_atom": 4.26, "band_gap_eV": 0.0, "states_at_fermi_level_per_eV_per_atom": 0.63, "unenhanced_sommerfeld_coefficient_mJ_per_K2_per_mol_of_atoms": 1.49, "density_g_per_cm3": 3.26, "volume_Å3_per_atom": 25.29, "magnetic_order": "ferromagnetic", "kind_of_order_is_decided_in_this_method": false, "net_moment_μB_per_formula_unit": 6.01, "dimensions_of_bonding": 3, "is_polar": false, "nearest_neighbours_Å": {"Si–S": 2.1, "Eu–S": 2.84, "K–S": 3.27}, "neighbours": {"K": "8 S at 3.27 to 3.41 Å", "Eu": "8 S (6 at 2.84 to 2.94 and 2 at 3.40 Å) [1 more S at 4.06 Å]", "Si": "4 S (1 at 2.10, 1 at 2.12 and 2 at 2.13 Å) [SiS₄ tetrahedron, angles 100 to 113°]", "S1": "1 Si at 2.12 Å, 3 Eu (1 at 2.86 and 2 at 3.40 Å) and 1 K at 3.30 Å", "S2": "1 Si at 2.10 Å, 1 Eu at 2.84 Å and 3 K (1 at 3.27 and 2 at 3.39 Å)", "S3": "1 Si at 2.13 Å, 2 Eu at 2.91 and 2.94 Å and 2 K at 3.34 and 3.41 Å"}, "shortest_distances_of_other_pairs_Å": {"Eu–Si": 3.42, "K–Si": 3.92}, "lowest_mixture_of_other_formulas": [{"formula": "K2Si2S5", "space_group": "C2/c", "share_of_atoms": 0.643, "formation_energy_eV_per_atom": -1.166, "structure_is_from": "OQMD"}, {"formula": "Eu3S4", "space_group": "I-43d", "share_of_atoms": 0.333, "formation_energy_eV_per_atom": -2.19, "structure_is_from": "the Materials Project"}, {"formula": "S", "share_of_atoms": 0.024}], "energy_above_that_mixture_meV_per_atom": 6}, "measured": ["Measured on KEuSiS4 (P21): band gap 1.72 eV.", "Measured on KEuSiS4 (monoclinic): band gap 1.72 eV.", "Measured on KEuSiS4 (monoclinic): density 3.345 g/cm³ (170 K, calculated from X-ray cell, X-ray diffraction).", "Measured on KEuSiS4 (P21): volume 24.64 Å³/atom (170 K, diffraction)."], "structure": {"cell": {"a": 6.616, "b": 6.445, "c": 8.693, "beta": 107.23}, "sites": [["K", "2e", 0.2272, 0.25, 0.4363], ["Eu", "2e", 0.2641, 0.25, 0.9451], ["Si", "2e", 0.7223, 0.25, 0.8196], ["S", "2e", 0.9052, 0.25, 0.0653], ["S", "2e", 0.9107, 0.25, 0.6633], ["S", "4f", 0.5051, 0.5021, 0.7783]], "relaxed_in": "r²SCAN", "before_relaxation": {"source": "a calculated one from the Open Quantum Materials Database", "space_group": "P2_1/m", "cell": {"a": 6.882, "b": 5.757, "c": 9.16, "beta": 105.88}, "sites": [["K", "2e", 0.2283, 0.25, 0.4508], ["Eu", "2e", 0.2552, 0.25, 0.948], ["Si", "2e", 0.7362, 0.25, 0.8163], ["S", "2e", 0.8796, 0.25, 0.0505], ["S", "2e", 0.9233, 0.25, 0.6719], ["S", "4f", 0.497, 0.5088, 0.7645]]}}, "notes_on_the_results": {"notes": ["DFT reaches this structure both by itself and after a learned potential has taken the relaxation's first steps. No distortion of lower symmetry was looked for, except any that an order of spins or orbitals brings, so the crystal may be unstable against one.", "In a separate calculation of its elastic constants at 0 K, a strain lowered the structure's energy, so it came out mechanically unstable. These values are for it undistorted.", "Through its 8 S, Eu shares edges with 4 Eu and 4 Si, and corners with 2 Eu. Through its 4 S, Si shares edges with 4 Eu. That count leaves out K.", "The formation energy is relative to bcc K, distorted bcc Eu (antiferromagnetic in r²SCAN), diamond Si and orthorhombic S₈.", "The crystal lies 11 meV per atom above another structure of this formula, a measured one (COD 4319634) in space group P2_1. That structure has a formation energy of −1.484 eV per atom and 25.9 Å³ per atom, and is listed with 14 atoms in its primitive cell. On its own mesh of k-points, that structure's gap is zero in r²SCAN (a full calculation may find another magnetic order, and a gap that differs by about 1 eV).", "The relaxed crystal is itself among the listed phases, one built by analogy with a form of KLaSiS₄.", "Its Eu has a moment of about 6 μB, which marks it as trivalent, or nearly so. The real trivalent ion has no moment in its ground state, since its orbital moment, which is left out here, cancels its spin. r²SCAN also puts its one empty majority-spin 4f level at or just above the Fermi level, which closes any real gap or makes it far too narrow.", "The magnetic order is undecided, since the lowest states are too close to rank with confidence.", "It has no gap, as the valence and conduction bands overlap, by at least 0.27 eV. r²SCAN puts europium's filled 4f states too high, which often closes a gap, and then makes its magnetic order unreliable. In that functional the crystal's electrons nearly fill whole bands, so the real one may well be a semiconductor."]}, "run_times": {"relaxation_and_ground_state": ["r²SCAN single point, 3 runs (14 atoms, spin-polarised): from 10 s (36 k-points) to 72 s (240 k-points) on 4 vCPUs, summing to 99 s.", "r²SCAN single point, 22 runs (spin-polarised): from 11 s (14 atoms, 144 k-points, light settings) to 46 s (28 atoms, 63 k-points, light settings) on 16 vCPUs, summing to 8.4 min.", "r²SCAN relaxation (14 atoms, 120 k-points, spin-polarised, 8 steps): 5 s on one H100 GPU.", "r²SCAN relaxation, 2 runs (14 atoms, 48 k-points, spin-polarised): 8 s (2 steps) and 16 s (6 steps) on 16 vCPUs (AMD EPYC).", "r²SCAN single point with band energies, 2 runs (14 atoms, 240 k-points, spin-polarised): 25 s (bands at 21 k-points) and 64 s (bands at 216 k-points) on 16 vCPUs (AMD EPYC).", "Together these used 2.9 vCPU-hours and 5 s of an H100."]}}